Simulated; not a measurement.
{"formula": "Ba2In7Ge", "space_group": "P-4m2", "property": "electric field gradients and quadrupole couplings", "method": {"name": "r²SCAN", "program": "dft", "known_error": "In our tests on 74 crystals, 83 quadrupole couplings of various elements lay typically 10% from the measured ones, and within 25% four times in five, though small ones can be far off."}, "notes": ["The gradients are for atoms at rest. Vzz is the tensor's principal value of largest size. A coupling is the size of eQVzz/h, for the isotope's tabulated quadrupole moment Q (Stone, IAEA, INDC(NDS)-0833, 2021). A site's number counts its element's sites in the structure's order.", "Spin–orbit coupling is left out, which can move the gradients at and beside In. In our tests it moved some heavy elements' by next to nothing, and Bi's in Bi₂Se₃ by over half."], "caution": "Some of these results are doubtful; see the notes after them.", "structure": {"cell": {"a": 5.034, "c": 11.715}, "sites": [["Ba", "2g", 0, 0.5, 0.2597], ["In", "1a", 0, 0, 0], ["In", "1b", 0.5, 0.5, 0], ["In", "1c", 0.5, 0.5, 0.5], ["In", "2g", 0, 0.5, 0.6219], ["In", "2g", 0, 0.5, 0.8647], ["Ge", "1d", 0, 0, 0.5]], "relaxed_in": "r²SCAN", "starting_structure": "a calculated one from the Alexandria database"}, "values": {"sites": {"Ba": {"Vzz_1e21_V_per_m2": 1.72, "asymmetry": 0.68, "isotope": "137Ba", "quadrupole_coupling_size_MHz": 9.82, "highest_NQR_line_MHz": 5.28}, "In1": {"Vzz_1e21_V_per_m2": -8.81, "asymmetry": 0.0, "Vzz_axis": "along c", "isotope": "115In", "quadrupole_coupling_size_MHz": 164, "highest_NQR_line_MHz": 27.4}, "In2": {"Vzz_1e21_V_per_m2": -9.56, "asymmetry": 0.0, "Vzz_axis": "along c", "isotope": "115In", "quadrupole_coupling_size_MHz": 178, "highest_NQR_line_MHz": 29.7}, "In3": {"Vzz_1e21_V_per_m2": -9.53, "asymmetry": 0.0, "Vzz_axis": "along c", "isotope": "115In", "quadrupole_coupling_size_MHz": 178, "highest_NQR_line_MHz": 29.6}, "In4": {"Vzz_1e21_V_per_m2": 7.08, "asymmetry": 0.06, "Vzz_axis": "at right angles to c", "isotope": "115In", "quadrupole_coupling_size_MHz": 132, "highest_NQR_line_MHz": 22.0}, "In5": {"Vzz_1e21_V_per_m2": -2.39, "asymmetry": 0.12, "Vzz_axis": "along c (towards a neighbouring In)", "isotope": "115In", "quadrupole_coupling_size_MHz": 44.6, "highest_NQR_line_MHz": 7.43}, "Ge": {"Vzz_1e21_V_per_m2": -9.92, "asymmetry": 0.0, "isotope": "73Ge", "quadrupole_coupling_size_MHz": 47.0, "highest_NQR_line_MHz": 7.83}}}, "ground_state": {"method": "r²SCAN", "program": "dft", "energy_above_hull_meV_per_atom": 24, "magnetic_order": "none"}, "notes_on_the_results": {"notes": ["By Löwdin's projections, In1's p orbital along the axis of Vzz holds 0.74 electrons, and the two across it 0.60 each on average; In2's p orbital along the axis of Vzz holds 0.75 electrons, and the two across it 0.59 each on average; In3's p orbital along the axis of Vzz holds 0.76 electrons, and the two across it 0.62 each on average. These counts move charge from anions to cations, so they compare only between sites with like neighbours, and to about 0.03 electron. In our tests an imbalance of under 0.2 electron followed the gradient poorly.", "At Ba and Ge, a coarser mesh of k-points may change the gradient by up to a quarter, or by 0.04 × 10²¹ V/m² where it is small."]}, "run_times": {"this_property": ["r²SCAN single point with electric field gradients, 2 runs (10 atoms): 16 s (648 k-points) and 31 s (1,280 k-points) on 16 vCPUs (AMD EPYC).", "r²SCAN single point (10 atoms, 294 k-points): 48 s on 4 vCPUs (AMD EPYC).", "Together these used 16 vCPU-minutes."]}}